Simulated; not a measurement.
{"formula": "Ni6RuPt", "space_group": "P4/mmm", "property": "magnetic ground state among collinear orders", "method": {"name": "r²SCAN", "program": "dft", "known_error": "On metals of V to Ni other than oxides and halides in our tests, it told rightly whether a magnet has a net moment or is an antiferromagnet in 82 of 96, made strong magnets' net moments 14% too large on average, and gave moments to 13 of 22 that have no magnetic order. Its competing phases and elements may have used any of our builds. Put on one zero, their energies agreed within 0.13 meV per atom in nine of ten, but about one magnetic run in fifty ended in another state."}, "notes": ["The moments are spins alone, and a site's is that within a sphere whose radius is about 0.4 of its atom's shortest bond.", "A label such as Ni1 counts that element's sites, in the structure's order.", "The values with spin–orbit coupling rest on a further run, with no atom moved and the spins started along c. All the others leave it out.", "Moments that are too large can reverse the polarisation's sign, as they do in iron.", "In our tests r²SCAN made most magnetic metals' net moments too large, a few by over half. A weak moment can be several times too large, and even a large one may not be real.", "The magnetic orders were compared without spin–orbit coupling, which is strong on Ru, and can change which is lowest."], "caution": "Some of these results are doubtful; see the notes after them.", "values": {"magnetic_order": "ferromagnetic", "kind_of_order_is_decided_in_this_method": true, "net_moment_μB_per_formula_unit": 7.15, "magnetisation_T": 0.89, "site_moments_μB": {"Ni1": 0.96, "Ni2": 0.88, "Ni3": 0.93, "Ru": 1.65, "Pt": 0.29}, "spin_polarisation_at_fermi_level_percent": -60, "with_spin_orbit": {"sizes_of_spin_moments_μB": {"Ni": 0.95, "Ru": 1.67, "Pt": 0.29}, "net_spin_moment_μB_per_formula_unit": 7.27}, "without_it_on_the_same_k_points": {"sizes_of_spin_moments_μB": {"Ni": 0.95, "Ru": 1.68, "Pt": 0.29}, "net_spin_moment_μB_per_formula_unit": 7.34}, "list_of_orders": [{"order": "parallel spins", "energy_meV_per_magnetic_atom": 0}, {"order": "no moments", "energy_meV_per_magnetic_atom": 73}]}, "structure": {"cell": {"a": 3.619, "c": 7.19}, "sites": [["Ni", "1a", 0, 0, 0], ["Ni", "1b", 0, 0, 0.5], ["Ni", "4i", 0, 0.5, 0.2451], ["Ru", "1c", 0.5, 0.5, 0], ["Pt", "1d", 0.5, 0.5, 0.5]], "relaxed_in": "r²SCAN", "starting_structure": "a calculated one from the Alexandria database"}, "ground_state": {"method": "r²SCAN", "program": "dft", "energy_above_hull_meV_per_atom": 57}, "notes_on_the_results": {"notes": ["By their coarse meshes of k-points, the list's energies can be several meV off.", "The polarisation is averaged over about 0.1 eV, and is negative since it favours the minority spin.", "This is the lowest state found from 12 collinear starts. The list's distances and energies, per Ni or Ru atom, are from rougher runs with fewer k-points, on the structure relaxed from parallel spins. With the two compared states relaxed and with the full k-points, the best other state lies 67 meV per Ni or Ru atom higher."]}}